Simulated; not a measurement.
{"formula": "Ba2Sr(AsO4)2", "space_group": "R-3m", "property": "Seebeck coefficient against doping and temperature", "of": {"carriers": "holes"}, "method": {"name": "Boltzmann equation at a constant relaxation time, on HSE06's bands with spin–orbit coupling, as our own script fitted them to its levels and r²SCAN's", "program": "The DFT code and BoltzTraP2 26.3.1", "known_error": "In our only tests with gaps over 1 eV in r²SCAN, on three oxides and TiCoSb, whose gaps reach 2.2 eV, it fell short of all 14 measured coefficients, typically by a third."}, "notes": ["BoltzTraP2 interpolated the bands from 74 k-points that symmetry leaves distinct, and misses further points near the edges by about 2 meV.", "Each mass is that of one parabolic band with as many holes and the same conductivity or Seebeck coefficient.", "The values without an axis are for grains of all orientations side by side.", "While one sign of carrier conducts, the coefficient depends on how the relaxation time changes with energy, and not on its length. The second set of values has scattering in proportion to the density of states, which in doped crystals missed measurements by more, nearly always falling short, and sometimes had the wrong sign.", "Doping only moves the Fermi level in the static crystal's bands, which is crude at 10²¹ per cm³. Phonon drag and polarons are left out, and whether the crystal can be so doped or so heated isn't calculated.", "The remaining notes are on the crystal's structure and ground state.", "The gap in r²SCAN is typically 20 to 30% too narrow, by our tests."], "caution": "Some of these results are doubtful; see the notes after them.", "structure": {"cell": {"a": 5.726, "c": 21.01}, "sites": [["Ba", "6c", 0, 0, 0.2045], ["Sr", "3a", 0, 0, 0], ["As", "6c", 0, 0, 0.4037], ["O", "6c", 0, 0, 0.324], ["O", "18h", 0.1615, 0.8385, 0.5695]], "relaxed_in": "r²SCAN", "starting_structure": "a calculated one, made by putting other elements into a structure from the Materials Project or the Crystallography Open Database and relaxing it with the learned potential PET-OMat"}, "values": {"net_doping_per_cm3": [1e+18, 1e+19, 1e+20, 1e+21], "seebeck_coefficient_microvolt_per_K": {"300 K": [708, 510, 315, 138], "600 K": [792, 594, 396, 203], "900 K": [840, 642, 443, 247]}, "seebeck_coefficient_with_scattering_by_density_of_states_microvolt_per_K": {"300 K": [627, 429, 239, 79], "600 K": [729, 530, 333, 144], "900 K": [788, 590, 392, 198]}, "seebeck_coefficient_by_axis_microvolt_per_K": {"a": {"300 K": [717, 519, 324, 147], "600 K": [806, 608, 410, 217], "900 K": [861, 663, 465, 270]}, "c": {"300 K": [703, 505, 309, 131], "600 K": [782, 584, 386, 192], "900 K": [821, 623, 424, 226]}}, "conductivity_over_relaxation_time_1e18_per_ohm_m_s": {"300 K": [0.0076, 0.076, 0.75, 6.8], "600 K": [0.0053, 0.053, 0.52, 4.7], "900 K": [0.0035, 0.035, 0.35, 3.3]}, "conductivity_over_relaxation_time_by_axis_1e18_per_ohm_m_s": {"a": {"300 K": [0.0045, 0.045, 0.45, 4.3], "600 K": [0.0034, 0.034, 0.34, 3.2], "900 K": [0.0025, 0.025, 0.25, 2.4]}, "c": {"300 K": [0.014, 0.14, 1.3, 12], "600 K": [0.0089, 0.089, 0.88, 7.9], "900 K": [0.0056, 0.056, 0.56, 5.1]}}, "fermi_level_below_the_valence_band_top_eV": {"300 K": [-0.14, -0.08, -0.02, 0.06], "600 K": [-0.36, -0.24, -0.12, 0.01], "900 K": [-0.6, -0.42, -0.25, -0.06]}, "conductivity_mass_in_electron_masses": {"300 K": [3.7, 3.7, 3.8, 4.2], "600 K": [5.4, 5.4, 5.4, 5.9], "900 K": [8.0, 8.0, 8.0, 8.6]}, "seebeck_mass_in_electron_masses": {"300 K": [5.3, 5.3, 5.3, 5.4], "600 K": [5.1, 5.1, 5.1, 4.9], "900 K": [4.9, 4.9, 4.9, 4.8]}, "highest_power_factor_over_relaxation_time_1e10_W_per_m_K2_s": {"300 K": 13, "600 K": 20, "900 K": 20}, "doping_at_that_power_factor_per_cm3": {"300 K": 8e+20, "600 K": 1e+21, "900 K": 1e+21}, "seebeck_coefficient_at_that_power_factor_microvolt_per_K": {"300 K": 154, "600 K": 203, "900 K": 247}, "gap_of_these_bands_eV": 6.24}, "ground_state": {"method": "r²SCAN", "program": "dft", "energy_above_hull_meV_per_atom": 9, "magnetic_order": "none"}, "notes_on_the_results": {"notes": ["The bands are r²SCAN's, corrected by a fit to HSE06's own levels at 35 k-points. Near the edges the fit misses a point that is left out of it by about 2 meV, on average.", "The bands have a gap of 6.24 eV, against a gap of 5.14 eV in r²SCAN with spin–orbit coupling.", "Within 0.3 eV of their top, the valence bands have maxima at the zone-boundary point k = (0, 0, 1.5) (one valley), at the zone-boundary point k = (0, 0, 1.5) (one valley, 0.03 eV lower), at the zone-boundary point k = (0, 0, 1.5) (one valley, 0.22 eV lower) and at a point near k = (0, 0.43, 1.46) (3 valleys, 0.29 eV lower). Here k is in the reciprocal axes of the conventional cell. Valleys with a barrier of under 15 meV between them count as one.", "The highest power factor is sought among the dopings of 10¹⁷ to 10²¹ per cm³ that give the coefficient the carriers' own sign, and leave the Fermi level within 0.5 eV of the gap. At 600 and 900 K it is still rising at one of those limits."]}, "run_times": {"this_property": ["r²SCAN+SOC single point with band energies, 4 runs (13 atoms, 4×4×4 k-mesh): from 7 s (bands at 5 k-points) to 24 s (bands at 64 k-points) on 16 vCPUs (AMD EPYC), summing to 56 s.", "Gaussian-process model of a hybrid's correction to the bands, 3 runs: 1 to 2 s each on 4 vCPUs (Intel Xeon), summing to 4 s.", "HSE06+SOC single point with band energies, 2 runs (13 atoms, 25 k-points, light settings): 88 s (bands at 12 k-points) and 2.1 min (bands at 18 k-points) on 16 vCPUs (AMD EPYC).", "BoltzTraP2, band interpolation and Boltzmann transport (13 atoms, 14 bands, 74 irreducible k-points): 7 s on 4 vCPUs (Intel Xeon).", "BoltzTraP2, band interpolation and search for valleys (13 atoms, 14 bands, 74 irreducible k-points): 3 s on 4 vCPUs (Intel Xeon).", "Together these used 73 vCPU-minutes."]}}